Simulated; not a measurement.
{"formula": "Pd6In3Ga", "space_group": "P2_1/m", "property": "electric field gradients and quadrupole couplings", "method": {"name": "r²SCAN", "program": "our DFT code", "known_error": "In our tests on 74 crystals, 83 quadrupole couplings of various elements lay typically 10% from the measured ones, and within 25% four times in five, though small ones can be far off."}, "notes": ["The gradients are for atoms at rest. Vzz is the tensor's principal value of largest size. A coupling is the size of eQVzz/h, for the isotope's tabulated quadrupole moment Q (Stone, IAEA, INDC(NDS)-0833, 2021). A site's number counts its element's sites in the structure's order.", "Spin–orbit coupling is left out, which can move the gradients at and beside In. In our tests it moved some heavy elements' by next to nothing, and Bi's in Bi₂Se₃ by over half."], "caution": "Some of these results are doubtful; see the notes after them.", "values": {"sites": {"Pd1": {"Vzz_1e21_V_per_m2": -2.32, "asymmetry": 0.11, "isotope": "105Pd", "quadrupole_coupling_size_MHz": 37.0, "highest_NQR_line_MHz": 11.1}, "Pd2": {"Vzz_1e21_V_per_m2": -1.55, "asymmetry": 0.54, "isotope": "105Pd", "quadrupole_coupling_size_MHz": 24.8, "highest_NQR_line_MHz": 7.08}, "Pd3": {"Vzz_1e21_V_per_m2": 2.22, "asymmetry": 0.04, "isotope": "105Pd", "quadrupole_coupling_size_MHz": 35.5, "highest_NQR_line_MHz": 10.6}, "Pd4": {"Vzz_1e21_V_per_m2": 2.57, "asymmetry": 0.38, "isotope": "105Pd", "quadrupole_coupling_size_MHz": 41.0, "highest_NQR_line_MHz": 12.0}, "Pd5": {"Vzz_1e21_V_per_m2": -2.03, "asymmetry": 0.33, "isotope": "105Pd", "quadrupole_coupling_size_MHz": 32.4, "highest_NQR_line_MHz": 9.52}, "Pd6": {"Vzz_1e21_V_per_m2": 4.28, "asymmetry": 0.66, "isotope": "105Pd", "quadrupole_coupling_size_MHz": 68.2, "highest_NQR_line_MHz": 19.1}, "In1": {"Vzz_1e21_V_per_m2": 3.95, "asymmetry": 0.98, "isotope": "115In", "quadrupole_coupling_size_MHz": 73.7, "highest_NQR_line_MHz": 11.3}, "In2": {"Vzz_1e21_V_per_m2": -3.26, "asymmetry": 0.54, "isotope": "115In", "quadrupole_coupling_size_MHz": 60.8, "highest_NQR_line_MHz": 9.89}, "In3": {"Vzz_1e21_V_per_m2": -1.79, "asymmetry": 0.16, "isotope": "115In", "quadrupole_coupling_size_MHz": 33.5, "highest_NQR_line_MHz": 5.57}, "Ga": {"Vzz_1e21_V_per_m2": -2.72, "asymmetry": 0.33, "Vzz_axis": "along c", "isotope": "69Ga", "quadrupole_coupling_size_MHz": 11.3, "highest_NQR_line_MHz": 5.73}}}, "structure": {"cell": {"a": 7.705, "b": 4.579, "c": 9.823, "beta": 109.37}, "sites": [["Pd", "2e", 0.0387, 0.25, 0.4193], ["Pd", "2e", 0.2694, 0.25, 0.0059], ["Pd", "2e", 0.351, 0.25, 0.321], ["Pd", "2e", 0.4306, 0.25, 0.6347], ["Pd", "2e", 0.6477, 0.25, 0.1849], ["Pd", "2e", 0.8256, 0.25, 0.8214], ["In", "2e", 0.1305, 0.25, 0.7123], ["In", "2e", 0.7139, 0.25, 0.5125], ["In", "2e", 0.9758, 0.25, 0.1172], ["Ga", "2e", 0.5473, 0.25, 0.9056]], "relaxed_in": "r²SCAN", "starting_structure": "a calculated one from the Alexandria database"}, "ground_state": {"method": "r²SCAN", "program": "our DFT code", "energy_above_hull_meV_per_atom": 50, "magnetic_order": "none"}, "notes_on_the_results": {"notes": ["By Löwdin's projections, Ga's p orbital along the axis of Vzz holds 0.76 electrons, and the two across it 0.72 each on average. These counts move charge from anions to cations, so they compare only between sites with like neighbours, and to about 0.03 electron. In our tests an imbalance of under 0.2 electron followed the gradient poorly.", "The gradient at Pd1, Pd2, Pd3, Pd4, Pd5 and Pd6 is what is left of large parts that cancel. In our repeats of gradients over 0.3 × 10²¹ V/m² that passed our other checks, our DFT code's and VASP's sizes differed by over a quarter at 3 of 36 sites of Pd and 12 of 55 of Pt.", "At Pd1, Pd2, Pd3, Pd4, Pd5, Pd6, In1, In2 and In3, a coarser mesh of k-points may change the gradient by up to a quarter, or by 0.04 × 10²¹ V/m² where it is small.", "Where the asymmetry is near 1, Vzz's sign and axis say little."]}, "run_times": {"this_property": ["Our DFT code, r²SCAN single point with electric field gradients, 2 runs (20 atoms): 29 s (270 k-points) and 90 s (588 k-points) on 16 vCPUs (Intel Xeon).", "Our DFT code, r²SCAN single point (20 atoms, 270 k-points): 61 s on 16 vCPUs (Intel Xeon).", "Together these used 48 vCPU-minutes."]}}